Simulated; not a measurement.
{"formula": "CaMg2Pt", "space_group": "Pnma", "property": "surface energy and work function", "of": {"face": "(0 1 0)", "termination": "Mg, with CaPt at 1.53 Å beneath it as cut"}, "method": {"name": "r²SCAN on a slab", "program": "dft", "known_error": "In our r²SCAN tests, work functions were 0.2 eV too low on average and up to 0.7 (37 faces of 16 crystals), and five elements' mean surface energies within 21% of measurement; compounds' are untested."}, "notes": ["The surface stress is rough: in our test on one face of a metal, it went from 0.8 to 1.9 N/m with the mesh and the thickness.", "The cut breaks 17.8 Ca–Mg (3.36 to 3.42 Å), 13.4 Mg–Mg (3.01 to 3.27 Å) and 8.9 Mg–Pt (2.75 Å) bonds per nm², for the two new faces together.", "The slab is bare and stoichiometric. A learned potential (PET-OMat) chose its cut and starting positions, from which r²SCAN relaxed it. A reconstruction may have been missed, and no other thickness was tried.", "The values leave out spin–orbit coupling."], "values": {"surface_energy_J_per_m2": 0.86, "work_function_eV": 3.28, "tensile_surface_stress_averaged_over_directions_N_per_m": 1.0, "outer_atoms_move_out_from_slab_middle_A": {"Mg": -0.06}}, "structure": {"cell": {"a": 7.917, "b": 7.94, "c": 5.665}, "sites": [["Ca", "4c", 0.0329, 0.25, 0.0964], ["Mg", "8d", 0.165, 0.0576, 0.6036], ["Pt", "4c", 0.3737, 0.25, 0.8871]], "relaxed_in": "r²SCAN", "starting_structure": "a calculated one from the Materials Cloud three-dimensional crystals database, as copied in the data set Massive Atomic Diversity", "slab": {"atoms": 32, "thickness_A": 15.9, "surface_cell": {"a": 5.66, "b": 7.92, "gamma": 90.0}}}, "ground_state": {"method": "r²SCAN", "program": "dft", "energy_above_hull_meV_per_atom": 0, "magnetic_order": "none"}, "run_times": {"this_property": ["The learned potential PET-OMat, first guess at the structure, which DFT may not use (16 atoms): 10 s on 4 vCPUs (AMD EPYC).", "The learned potential PET-OMat, screening and relaxations of candidate slabs, 3 runs (at most 112 atoms): from 58 s (1 face) to 3.3 min (13 faces) on 16 vCPUs (AMD EPYC), summing to 5.3 min.", "r²SCAN relaxation in a fixed cell, 4 runs (cell with vacuum, 4 steps): from 48 s to 87 s (both of those: 32 atoms, 35 k-points) on 16 vCPUs (Intel Xeon), summing to 4.6 min.", "r²SCAN single point, 7 runs: from 13 s (16 atoms, 630 k-points) to 93 s (48 atoms, 42 k-points, cell with vacuum) on 16 vCPUs, summing to 6.8 min.", "Together these used 4.5 vCPU-hours.", "These runs were for 4 cuts of its faces together."]}}